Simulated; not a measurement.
{"formula": "CrTaMoO6", "space_group": "C2/c", "property": "Bader charges", "method": {"name": "r²SCAN+U (U = 1 eV on Cr and 2.7 eV on Mo), with Bader's analysis of the density", "program": "our DFT code", "known_error": "In our tests on over 100 crystals, our DFT code's and VASP's mean charges of an element differed by 0.01 e in the median, and by about 0.3 e at most, in perchlorates, where our DFT code's match a calculation with all the electrons."}, "notes": ["A Bader charge is not an oxidation state: in a salt it's usually smaller, and in an alloy it also counts how the atoms share the space.", "Our own script averages the atoms' charges, and gives any maximum of the density on a bond between two like atoms of a non-metal or metalloid to those atoms.", "The values leave out spin–orbit coupling.", "The remaining notes are on the crystal's structure and ground state.", "The gap in r²SCAN+U may be too narrow, but a U on Mo or W can also open a gap in a crystal that is really a metal.", "r²SCAN+U can choose the wrong magnetic order, or give one to a crystal that really has none.", "With a U, an order of the d orbitals can distort a crystal far more than it really does."], "caution": "The crystal's structure or ground state is in some doubt; see the notes after the results.", "structure": {"cell": {"a": 5.058, "b": 8.674, "c": 8.996, "beta": 90.98}, "sites": [["Cr", "4e", 0, 0.3325, 0.25], ["Ta", "4e", 0, 0.6632, 0.25], ["Mo", "4a", 0, 0, 0], ["O", "8f", 0.1604, 0.4977, 0.6311], ["O", "8f", 0.1624, 0.1654, 0.632], ["O", "8f", 0.1651, 0.1682, 0.1299]], "relaxed_in": "r²SCAN+U (U = 1 eV on Cr and 2.7 eV on Mo)", "starting_structure": "a calculated one from the Alexandria database"}, "values": {"mean_charges_e": {"Cr": 1.87, "Ta": 3.0, "Mo": 2.45, "O": -1.22}, "mean_basin_volumes_Å3": {"Cr": 7.6, "Ta": 8.9, "Mo": 10.7, "O": 11.9}}, "ground_state": {"method": "r²SCAN+U", "program": "our DFT code", "energy_above_hull_meV_per_atom": 68, "magnetic_order": "ferromagnetic"}, "notes_on_the_results": {"notes": ["The remaining notes are on the crystal's structure and ground state.", "The crystal's relaxation began in space group P-31c with 18 atoms in the primitive cell, and didn't keep that symmetry.", "The gap depends on the magnetic order: on the k-points of the final runs in r²SCAN+U, an order with opposed spins at +2.0 meV per Cr or Mo atom has a gap about 0.4 eV wider than the given order's."]}, "run_times": {"this_property": ["Our DFT code, r²SCAN+U single point with Bader charges (36 atoms, 90 k-points, spin-polarised): 75 s on 16 vCPUs (AMD EPYC)."]}}